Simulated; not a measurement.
{"formula": "BaGaAlTe4", "space_group": "P4/nbm", "property": "lattice thermal conductivity", "of": {"temperature_K": 600}, "method": {"name": "the phonons' Boltzmann equation with three-phonon, four-phonon and isotope scattering, and wave-like tunnelling between branches, on forces from r²SCAN+rVV10", "program": "The DFT code, phono3py 4.13 and FourPhonon 1.3, with our own scripts for the force constants", "known_error": "In our test of r²SCAN near 300 K on 44 crystals that are bonded in three dimensions, it lay typically 13% above single crystals' measured values and 50% above polycrystals', and one in ten was off by a factor of 2."}, "notes": ["The crystal is taken as perfectly ordered, and any mixing of its elements on one kind of site, as in a solid solution, would usually lower the conductivity, and greatly if their masses differ widely.", "The conductivity is a mean over directions, for the perfect lattice as it is at 0 K, whether or not that survives to this temperature.", "The force constants were fitted to the forces in 72 randomly displaced supercells, with Born charges found by perturbation theory with r²SCAN.", "The strongest bonds set the cubic forces' share, which says little of a loosely held atom.", "The carriers' medians are weighted by the heat that each mode carries, and that of the free path needn't be the product of the other two. These medians follow whichever modes still carry the heat, so more scattering can raise them.", "Branches are counted from the lowest at each wavevector.", "The phonons' mesh has 539 wavevectors, and a listed mode's share of the heat is that of all its equivalent wavevectors together. The modes nearest Γ also stand for the longer waves that the mesh misses, so their shares, and those of the lowest frequencies, depend on the mesh.", "Tunnelling between branches is in the conductivity, and is left out of the shares of the heat and of the medians.", "Wavevectors q are in the reciprocal axes of the conventional cell.", "The values leave out spin–orbit coupling.", "The remaining notes are on the crystal's structure and ground state.", "The gap in r²SCAN+rVV10 is typically 20 to 30% too narrow, by our tests.", "With spin–orbit coupling a gap in r²SCAN+rVV10 is usually too narrow, so it needn't be nearer the real one than the gap without."], "caution": "Some of these results are doubtful; see the notes after them.", "structure": {"origin_choice": 2, "cell": {"a": 8.511, "c": 6.724}, "sites": [["Ba", "2a", 0.25, 0.25, 0], ["Ga", "2c", 0.75, 0.25, 0], ["Al", "2d", 0.75, 0.25, 0.5], ["Te", "8m", 0.0812, 0.9188, 0.2525]], "relaxed_in": "r²SCAN+rVV10", "starting_structure": "a calculated one, made by putting other elements into a structure from the Materials Project or the Crystallography Open Database and relaxing it with the learned potential PET-OMat"}, "values": {"conductivity_W_per_m_K": 0.91, "conductivity_by_axis_W_per_m_K": {"a": 0.76, "b": 0.76, "c": 1.2}, "isotopically_pure_conductivity_W_per_m_K": 0.92, "conductivity_in_100_nm_grains_W_per_m_K": 0.71, "conductivity_by_axis_within_one_100_nm_grain_W_per_m_K": {"a": 0.61, "b": 0.61, "c": 0.91}, "frequency_below_which_heat_is_carried_in_100_nm_grains_cm-1": {"50%": 33, "90%": 90}, "percent_of_heat_by_the_lowest_three_branches_in_100_nm_grains": 59, "lattice_thermal_diffusivity_mm2_per_s": 0.77, "isochoric_heat_capacity_MJ_per_m3_K": 1.18, "heat_carriers": {"median_free_path_nm": 20, "median_speed_km_per_s": 1.6, "median_lifetime_ps": 11, "percent_of_heat_capacity_that_carries_half_the_heat": 0.97}, "frequency_below_which_heat_is_carried_cm-1": {"50%": 27, "90%": 81}, "percent_of_heat_by_frequency_cm-1": {"0 to 20": 32, "20 to 40": 38, "40 to 60": 14, "60 to 80": 6, "80 to 100": 5, "100 to 120": 2, "over 120": 4}, "percent_of_heat_by_branch": {"1": 19, "2": 27, "3": 22, "4": 7, "5": 3, "6": 1, "7 to 42": 21}, "modes_that_carry_the_most_heat": [{"branch": 3, "at": "q = (0, 0, 1/11)", "equivalent_wavevectors": 2, "frequency_cm-1": 16, "speed_km_per_s": 3.5, "lifetime_ps": 70, "percent_of_heat": 4.9}, {"branch": 3, "at": "q = (1/7, 0, 1/11)", "equivalent_wavevectors": 8, "frequency_cm-1": 22, "speed_km_per_s": 2.9, "lifetime_ps": 19, "percent_of_heat": 4.0}, {"branch": 2, "at": "q = (1/7, 0, 1/11)", "equivalent_wavevectors": 8, "frequency_cm-1": 13, "speed_km_per_s": 1.8, "lifetime_ps": 47, "percent_of_heat": 3.6}, {"branch": 2, "at": "q = (1/7, 0, 0)", "equivalent_wavevectors": 4, "frequency_cm-1": 10, "speed_km_per_s": 1.7, "lifetime_ps": 64, "percent_of_heat": 3.0}, {"branch": 3, "at": "q = (1/7, 0, 0)", "equivalent_wavevectors": 4, "frequency_cm-1": 15, "speed_km_per_s": 2.7, "lifetime_ps": 24, "percent_of_heat": 2.8}, {"branch": 2, "at": "q = (1/7, 1/7, 1/11)", "equivalent_wavevectors": 8, "frequency_cm-1": 17, "speed_km_per_s": 1.7, "lifetime_ps": 34, "percent_of_heat": 2.2}, {"branch": 1, "at": "q = (1/7, 0, 1/11)", "equivalent_wavevectors": 8, "frequency_cm-1": 12, "speed_km_per_s": 1.7, "lifetime_ps": 31, "percent_of_heat": 2.2}, {"branch": 3, "at": "q = (1/7, 1/7, 1/11)", "equivalent_wavevectors": 8, "frequency_cm-1": 26, "speed_km_per_s": 2.7, "lifetime_ps": 13, "percent_of_heat": 2.1}], "heat_capacity_weighted_anharmonic_linewidth_percent_of_frequency": 2.9, "that_linewidth_without_four_phonon_scattering_percent": 1.9, "cubic_forces_at_classical_thermal_displacements_percent_of_harmonic": 28, "four_phonon_percent_of_heat_carrying_phonons_scattering": 14, "tunnelling_percent_of_conductivity": 10}, "ground_state": {"method": "r²SCAN+rVV10", "program": "dft", "energy_above_hull_meV_per_atom": 0, "magnetic_order": "none"}, "notes_on_the_results": {"notes": ["The conductivity would be 18% higher without four-phonon scattering, and unchanged in the relaxation-time approximation.", "Our own correction for the longest sound waves, which phono3py's mesh samples poorly, gives 11% of the conductivity.", "The grains' walls are taken to scatter every phonon. The conductivity in grains includes 0.09 W/(m K) of tunnelling, which was calculated again with the walls' scattering added to the modes' widths. The values by axis within one grain include tunnelling.", "Tunnelling isn't calculated again for the mean values without four-phonon scattering and with one isotope of each element, but is held at 0.09 W/(m K).", "By the fitted force constants, the lowest optical mode at Γ is 29 cm⁻¹, with 56% of its kinetic energy on Ba and 44% on Te; and the lowest mode of the waves that double the cell, at X, is 29 cm⁻¹, with 65% of its kinetic energy on Te, 22% on Ba and 11% on Ga. Under 40 cm⁻¹ the fit can be off by tens of cm⁻¹, and can hide a weak instability. A mode can be low because its atoms are heavy, so these shares needn't show which atom is held most loosely.", "A separate calculation of its harmonic spectrum, by frozen waves, found no imaginary mode at its own wavevectors."]}, "run_times": {"this_property": ["Drawing of randomly displaced supercells: 2 s on 4 vCPUs (AMD EPYC).", "r²SCAN+rVV10 single point, 76 runs: from 10 s (42 atoms, 4 k-points) to 48 s (70 atoms, 9 k-points) on 16 vCPUs, summing to 25 min.", "r²SCAN DFPT permittivity and Born charges with their ground state (14 atoms, 54 k-points, further k-points of its own for the field's response): 64 s on 16 vCPUs (AMD EPYC).", "phono3py and FourPhonon, phonon Boltzmann transport with three-phonon scattering and randomly sampled four-phonon processes, after a fit of force constants to given forces (14 atoms, 539 three-phonon q-points): 2.7 min on 16 vCPUs (AMD EPYC).", "Together these used 7.7 vCPU-hours."]}}